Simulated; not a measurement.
{"formula": "K3ReO4", "space_group": "I-42m", "property": "magnetic ground state among collinear orders", "method": {"name": "r²SCAN", "program": "dft", "known_error": "On insulators without a U in our tests, it told rightly whether a magnet has a net moment or is an antiferromagnet in 124 of 135, missed measured ordered moments by 0.4 μB on average, and gave an order to 9 of 22 that really have none. Its competing phases and elements may have used any of our builds. Put on one zero, their energies agreed within 0.13 meV per atom in nine of ten, but about one magnetic run in fifty ended in another state."}, "notes": ["The values leave out spin–orbit coupling.", "The gap in r²SCAN is typically 20 to 30% too narrow, by our tests."], "values": {"magnetic_order": "none", "kind_of_order_is_decided_in_this_method": true, "net_moment_μB_per_formula_unit": 0.0}, "structure": {"cell": {"a": 6.23, "c": 7.609}, "sites": [["K", "2a", 0, 0, 0], ["K", "4d", 0, 0.5, 0.25], ["Re", "2b", 0, 0, 0.5], ["O", "8i", 0.2008, 0.2008, 0.445]], "relaxed_in": "r²SCAN", "starting_structure": "a calculated one, made by putting other elements into a structure from the Materials Project or the Crystallography Open Database and relaxing it with the learned potential PET-OMat"}, "ground_state": {"method": "r²SCAN", "program": "dft", "energy_above_hull_meV_per_atom": 8}, "notes_on_the_results": {"notes": ["No moments survive from a start with parallel spins."]}}